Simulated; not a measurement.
{"material": "Pt₃Zn on ZnO(10-10)", "family": "contacts to zinc oxide and gallium oxide", "design": {"semiconductor": "ZnO", "face": "(10-10)", "contact": "Pt3Zn"}, "name": "Pt₃Zn on ZnO(10-10)", "semiconductor": "ZnO", "semiconductor_face": "(10-10)", "contact": "Pt3Zn", "contact_structure": "relaxed from COD 1522607", "contact_space_group": "Pm-3m", "spin": "none, so any magnetic order is left out", "terminating_element": null, "segregated_element": null, "method": "Periodic cells of alternating semiconductor and contact, each with two interfaces and its own orientation of the contact, which takes the strain. The learned potential PET-MAD chose each cell's endings and arrangement. Our DFT code then relaxed all but the semiconductor's middle in r²SCAN (PAW, 480 eV). A barrier joins r²SCAN's Fermi level to the bulk's HSE06 band edges through the electrostatic potential in that middle, with spin–orbit coupling in the valence edge. It and the interface energy are means of the cell's two interfaces. The interface energy is against the bulk semiconductor and the strained contact, whose strain energy is the learned potential's, at the chemical potentials given, which are in the middle of any range that is left free, and against the pure element for any added atoms. That with no reservoir has each cell at the potentials that favour it least, of those that the two crystals allow. A relaxation has settled once its forces are under 0.12 eV/Å and the next step promises under 0.03 eV, or once they are under 0.35 eV/Å and two steps have gained under 0.03 eV.", "check_against_measurements": {"summary": "This method failed its comparison with measurements on such contacts. Against published electron barriers of 28 contacts on ZnO and β-Ga₂O₃, it was 0.57 eV off (root mean square), and 0.28 eV too low on average. The difference between two contacts was 0.75 eV off, which is worse than the 0.25 eV of predicting none, as it makes barriers vary with the metal far more than measured ones do. Compounds and interface energies are unchecked. That comparison came before the search was made to favour stoichiometric faces, and a rerun of most of its cases was still worse than predicting none. The calculated gaps of ZnO and β-Ga₂O₃ are only 2.50 and 4.19 eV, against a measured 3.35 (as quoted in Allen's thesis, University of Canterbury, 2008) and 4.88 (as quoted by Mock et al., Physical Review B 96, 245205, 2017), so hole barriers are probably too low. So these values are this method's, and aren't known to be a real contact's.", "properties": {}}, "notes": ["with one cell, the barrier is that of the arrangement found, and another search could give a different one", "every interface is clean and at 0 K; the search lets the outer 3 to 4 Å of each crystal mix, which for a reactive metal can take up most or all of the contact, as that may be only 11 Å thick", "the search is short and can miss the lowest arrangement, and the barriers have no image lowering or band bending", "the k-mesh is shifted to leave out the zone's centre, so states at a band's very edge aren't sampled; a negative barrier means that the Fermi level lies in the band, and its size is rough", "VASP supplied the band edges' small steps from the k-mesh to the true extrema, and the spin–orbit shift", "in choosing the cells, any more or less O than a stoichiometric face has was priced at whichever end of the semiconductor's range of chemical potentials favours it least"], "caution": "Some of these results are doubtful; see the notes after them.", "electron_barrier_eV": 0.38, "hole_barrier_eV": 2.11, "hse06_band_gap_eV": 2.5, "interface_energy_J_per_m2": 1.49, "interface_energy_with_no_reservoir_J_per_m2": 1.8, "values_are": "means over the cells", "cells_without_a_result": 0, "barrier_standard_error_eV": 0.27, "barrier_standard_error_is": "from the 0.27 eV by which such a contact's cells usually scatter", "chemical_potentials_against_the_elements_eV": {"Zn": -0.73, "O": -2.54, "Pt": -0.24}, "cells": [{"contact_face": "(111)", "contact_strains_percent": [1.8, -5.1], "area_angstrom2": 50.8, "formula": "O48Pt28Zn60", "electron_barrier_eV": 0.38, "hole_barrier_eV": 2.11, "interface_energy_J_per_m2": 1.49, "rough_electron_barriers_at_the_semiconductors_upper_and_lower_faces_from_the_field_in_its_middle_eV": [0.49, 0.28], "k_mesh": [6, 4, 1], "largest_force_eV_per_angstrom": 0.091, "relaxation_settled": true, "thickest_mixed_layer_angstrom": 0.0, "contact_atoms": 40, "contact_atoms_over_3.6_angstrom_from_the_semiconductors": 27, "structure_from_the_learned_potential": {"lattice_angstrom": [[0.0, 5.226, 0.0], [-9.716, 0.0, 0.0], [-4.768, 2.626, 35.096]], "species": ["Zn", "Pt", "Pt", "Pt", "Pt", "Pt", "Pt", "Pt", "Pt", "Zn", "Zn", "Zn", "Zn", "Zn", "O", "O", "Zn", "O", "O", "Zn", "O", "O", "Zn", "Zn", "Zn", "O", "Zn", "Zn", "O", "O", "O", "O", "O", "Zn", "Zn", "Zn", "Zn", "O", "Zn", "O", "Zn", "O", "Zn", "O", "Zn", "O", "Zn", "O", "Zn", "O", "Zn", "O", "Zn", "O", "Zn", "O", "Zn", "O", "Zn", "O", "Zn", "O", "Zn", "O", "Zn", "O", "Zn", "O", "Zn", "O", "Zn", "O", "Zn", "O", "Zn", "O", "Zn", "O", "Zn", "O", "Zn", "O", "Zn", "O", "Zn", "Zn", "Zn", "O", "O", "O", "O", "O", "Zn", "Zn", "O", "Zn", "Zn", "Zn", "O", "O", "Zn", "O", "O", "Zn", "O", "O", "Zn", "Zn", "Zn", "Zn", "Pt", "Pt", "Pt", "Pt", "Pt", "Zn", "Pt", "Pt", "Pt", "Zn", "Zn", "Zn", "Pt", "Pt", "Pt", "Pt", "Pt", "Pt", "Zn", "Zn", "Pt", "Pt", "Pt", "Pt", "Pt", "Pt"], "cartesian_positions_angstrom": [[-6.172, 4.565, -14.488], [-1.322, 1.838, -13.913], [-6.124, 2.005, -14.283], [-8.6, 3.226, -14.27], [-3.729, 3.33, -14.083], [-1.262, 4.488, -13.936], [-8.562, 0.597, -13.786], [-3.297, 0.449, -12.577], [-6.216, 0.323, -12.244], [-2.251, 3.022, -11.967], [-7.82, 2.377, -12.05], [-4.877, 2.492, -11.959], [-1.72, 0.114, -10.446], [-8.03, 5.191, -10.392], [-1.678, 3.324, -10.18], [-8.069, 3.19, -10.329], [-4.743, 5.24, -10.247], [-4.863, 3.234, -10.162], [0.002, 0.607, -9.548], [-0.017, 2.604, -9.422], [-6.467, 0.59, -9.289], [-3.204, 0.661, -9.229], [-6.488, 2.566, -9.264], [-3.251, 2.625, -9.197], [-0.005, 5.229, -7.601], [0.005, 3.237, -7.557], [-6.485, 5.202, -7.422], [-3.223, 5.225, -7.381], [-6.492, 3.226, -7.433], [-3.24, 3.254, -7.369], [-8.142, 0.619, -6.574], [-1.561, 0.634, -6.556], [-4.868, 0.626, -6.511], [-8.135, 2.603, -6.539], [-1.573, 2.617, -6.529], [-4.876, 2.601, -6.492], [-4.859, 0.0, -4.639], [-4.86, 3.253, -4.648], [-1.61, 0.011, -4.671], [-1.614, 3.254, -4.674], [-8.105, 0.009, -4.682], [-8.1, 3.249, -4.685], [-6.478, 2.62, -3.74], [-6.478, 0.64, -3.74], [-3.239, 2.62, -3.74], [-3.239, 0.64, -3.74], [0.0, 2.62, -3.74], [0.0, 0.64, -3.74], [-3.239, 0.008, -1.87], [-3.239, 3.253, -1.87], [0.0, 0.008, -1.87], [0.0, 3.253, -1.87], [-6.478, 0.008, -1.87], [-6.478, 3.253, -1.87], [-4.858, 2.62, -0.935], [-4.858, 0.64, -0.935], [-1.619, 2.62, -0.935], [-1.619, 0.64, -0.935], [-8.097, 2.62, -0.935], [-8.097, 0.64, -0.935], [-1.619, 0.008, 0.935], [-1.619, 3.253, 0.935], [-8.097, 0.008, 0.935], [-8.097, 3.253, 0.935], [-4.858, 0.008, 0.935], [-4.858, 3.253, 0.935], [-3.239, 2.62, 1.87], [-3.239, 0.64, 1.87], [0.0, 2.62, 1.87], [0.0, 0.64, 1.87], [-6.478, 2.62, 1.87], [-6.478, 0.64, 1.87], [0.0, 0.008, 3.74], [0.0, 3.253, 3.74], [-6.478, 0.008, 3.74], [-6.478, 3.253, 3.74], [-3.239, 0.008, 3.74], [-3.239, 3.253, 3.74], [-1.608, 2.625, 4.676], [-1.614, 0.643, 4.667], [-8.106, 2.627, 4.687], [-8.104, 0.642, 4.676], [-4.86, 2.619, 4.651], [-4.859, 0.645, 4.643], [-4.869, 5.226, 6.492], [-1.559, 5.232, 6.522], [-8.155, 5.232, 6.536], [-4.861, 3.246, 6.526], [-1.539, 3.251, 6.555], [-8.152, 3.248, 6.571], [-3.224, 0.648, 7.357], [-6.498, 0.638, 7.387], [-3.2, 2.617, 7.374], [-6.501, 2.611, 7.422], [-0.005, 0.635, 7.571], [-9.708, 2.629, 7.639], [-3.191, 5.234, 9.187], [-6.523, 5.22, 9.228], [-3.134, 3.273, 9.233], [-6.51, 3.25, 9.287], [-0.02, 5.228, 9.448], [0.009, 3.235, 9.575], [-4.854, 0.68, 9.974], [-4.758, 2.676, 10.083], [-8.073, 0.688, 10.254], [-1.679, 0.649, 10.279], [-1.675, 2.659, 10.484], [-8.016, 2.673, 10.53], [-7.629, 5.164, 11.952], [-2.401, 5.318, 11.991], [-4.964, 0.676, 12.078], [-5.901, 3.317, 12.219], [-3.14, 2.848, 12.64], [-8.414, 3.026, 13.426], [-1.12, 4.309, 13.927], [-1.051, 1.738, 13.866], [-8.524, 0.376, 14.186], [-6.108, 1.705, 14.284], [-3.525, 0.608, 14.331], [-5.762, 4.378, 14.447], [-9.198, 4.432, 16.346], [-4.508, 1.908, 16.383], [-1.823, 0.33, 16.364], [-6.836, 3.127, 16.542], [-2.148, 2.952, 16.058], [-6.924, 0.516, 16.527], [-9.292, 1.931, 16.222], [-4.352, 4.498, 16.586], [-7.729, 1.943, 18.818], [-2.78, 4.442, 18.72], [-0.445, 3.283, 18.468], [-5.385, 0.663, 18.743], [-0.276, 0.666, 18.592], [-5.156, 3.263, 18.88], [-7.712, 4.446, 18.829], [-2.842, 1.839, 18.462]]}, "structure_relaxed_in_r2scan": {"lattice_angstrom": [[0.0, 5.226, 0.0], [-9.716, 0.0, 0.0], [-4.786, 2.558, 35.079]], "species": ["Zn", "Pt", "Pt", "Pt", "Pt", "Pt", "Pt", "Pt", "Pt", "Zn", "Zn", "Zn", "Zn", "Zn", "O", "O", "Zn", "O", "O", "Zn", "O", "O", "Zn", "Zn", "Zn", "O", "Zn", "Zn", "O", "O", "O", "O", "O", "Zn", "Zn", "Zn", "Zn", "O", "Zn", "O", "Zn", "O", "Zn", "O", "Zn", "O", "Zn", "O", "Zn", "O", "Zn", "O", "Zn", "O", "Zn", "O", "Zn", "O", "Zn", "O", "Zn", "O", "Zn", "O", "Zn", "O", "Zn", "O", "Zn", "O", "Zn", "O", "Zn", "O", "Zn", "O", "Zn", "O", "Zn", "O", "Zn", "O", "Zn", "O", "Zn", "Zn", "Zn", "O", "O", "O", "O", "O", "Zn", "Zn", "O", "Zn", "Zn", "Zn", "O", "O", "Zn", "O", "O", "Zn", "O", "O", "Zn", "Zn", "Zn", "Zn", "Pt", "Pt", "Pt", "Pt", "Pt", "Zn", "Pt", "Pt", "Pt", "Zn", "Zn", "Zn", "Pt", "Pt", "Pt", "Pt", "Pt", "Pt", "Zn", "Zn", "Pt", "Pt", "Pt", "Pt", "Pt", "Pt"], "cartesian_positions_angstrom": [[-6.138, 4.589, -14.471], [-1.26, 1.901, -13.956], [-6.106, 2.052, -14.263], [-8.555, 3.272, -14.244], [-3.704, 3.332, -14.055], [-1.247, 4.551, -13.913], [-8.526, 0.637, -13.926], [-3.311, 0.489, -12.573], [-6.247, 0.356, -12.231], [-2.222, 3.01, -11.986], [-7.874, 2.336, -12.049], [-4.892, 2.527, -11.95], [-1.744, 0.112, -10.471], [-8.01, 5.174, -10.383], [-1.685, 3.324, -10.185], [-8.087, 3.183, -10.32], [-4.747, 5.249, -10.276], [-4.869, 3.246, -10.132], [-0.008, 0.594, -9.562], [-0.03, 2.59, -9.43], [-6.47, 0.594, -9.267], [-3.206, 0.657, -9.226], [-6.496, 2.566, -9.27], [-3.257, 2.619, -9.204], [-0.01, 5.222, -7.62], [-0.001, 3.233, -7.552], [-6.485, 5.196, -7.423], [-3.226, 5.22, -7.394], [-6.498, 3.223, -7.42], [-3.241, 3.251, -7.362], [-8.151, 0.614, -6.573], [-1.56, 0.63, -6.555], [-4.868, 0.624, -6.505], [-8.141, 2.596, -6.544], [-1.578, 2.61, -6.534], [-4.879, 2.597, -6.498], [-4.859, -0.003, -4.645], [-4.861, 3.251, -4.643], [-1.61, 0.008, -4.68], [-1.614, 3.252, -4.67], [-8.106, 0.007, -4.69], [-8.102, 3.248, -4.68], [-6.478, 2.62, -3.74], [-6.478, 0.64, -3.74], [-3.239, 2.62, -3.74], [-3.239, 0.64, -3.74], [0.0, 2.62, -3.74], [0.0, 0.64, -3.74], [-3.239, 0.008, -1.87], [-3.239, 3.253, -1.87], [0.0, 0.008, -1.87], [0.0, 3.253, -1.87], [-6.478, 0.008, -1.87], [-6.478, 3.253, -1.87], [-4.858, 2.62, -0.935], [-4.858, 0.64, -0.935], [-1.619, 2.62, -0.935], [-1.619, 0.64, -0.935], [-8.097, 2.62, -0.935], [-8.097, 0.64, -0.935], [-1.619, 0.008, 0.935], [-1.619, 3.253, 0.935], [-8.097, 0.008, 0.935], [-8.097, 3.253, 0.935], [-4.858, 0.008, 0.935], [-4.858, 3.253, 0.935], [-3.239, 2.62, 1.87], [-3.239, 0.64, 1.87], [0.0, 2.62, 1.87], [0.0, 0.64, 1.87], [-6.478, 2.62, 1.87], [-6.478, 0.64, 1.87], [0.0, 0.008, 3.74], [0.0, 3.253, 3.74], [-6.478, 0.008, 3.74], [-6.478, 3.253, 3.74], [-3.239, 0.008, 3.74], [-3.239, 3.253, 3.74], [-1.607, 2.623, 4.684], [-1.612, 0.642, 4.663], [-8.108, 2.625, 4.697], [-8.105, 0.641, 4.673], [-4.86, 2.617, 4.659], [-4.859, 0.645, 4.638], [-4.869, 5.226, 6.499], [-1.556, 5.228, 6.528], [-8.163, 5.228, 6.542], [-4.865, 3.247, 6.526], [-1.536, 3.25, 6.553], [-8.159, 3.246, 6.573], [-3.221, 0.649, 7.346], [-6.504, 0.641, 7.37], [-3.201, 2.616, 7.38], [-6.506, 2.609, 7.436], [-0.009, 0.635, 7.576], [-9.712, 2.628, 7.663], [-3.19, 5.237, 9.188], [-6.529, 5.223, 9.22], [-3.134, 3.278, 9.222], [-6.522, 3.254, 9.287], [-0.028, 5.224, 9.474], [-0.0, 3.233, 9.588], [-4.858, 0.694, 9.935], [-4.757, 2.675, 10.084], [-8.074, 0.701, 10.252], [-1.688, 0.654, 10.294], [-1.697, 2.662, 10.506], [-8.021, 2.675, 10.565], [-7.628, 5.158, 11.952], [-2.419, 5.328, 12.013], [-4.99, 0.648, 12.063], [-5.89, 3.311, 12.199], [-3.144, 2.855, 12.643], [-8.43, 3.056, 13.385], [-1.116, 4.308, 13.923], [-1.076, 1.747, 13.879], [-8.553, 0.419, 14.165], [-6.099, 1.753, 14.277], [-3.55, 0.618, 14.317], [-5.822, 4.423, 14.419], [-9.229, 4.453, 16.359], [-4.498, 1.893, 16.403], [-1.845, 0.369, 16.338], [-6.87, 3.152, 16.504], [-2.131, 2.99, 16.096], [-6.919, 0.54, 16.514], [-9.297, 1.942, 16.238], [-4.361, 4.482, 16.531], [-7.676, 1.936, 18.868], [-2.756, 4.463, 18.665], [-0.335, 3.224, 18.55], [-5.334, 0.617, 18.746], [-0.281, 0.615, 18.575], [-5.182, 3.214, 18.808], [-7.676, 4.47, 18.808], [-2.816, 1.875, 18.484]]}}], "notes_on_the_results": {"notes": ["at electron barriers under 0.37 eV the Fermi level is inside r²SCAN's own conduction band, whose electrons may hold the barrier up", "the search could add or remove atoms at the chemical potentials given, as if from a reservoir, and the interface energy includes what that gained; had the two crystals been their only source, with pure elements left over, the same cells would give 1.80 J/m², or less if those elements reacted in turn"]}, "run_times": ["structure search with the learned potential PET-MAD (136 atoms): 656 s on 16 vCPUs (AMD EPYC).", "r²SCAN relaxation in our DFT code (136 atoms): 212 s on 16 vCPUs (Intel Xeon).", "r²SCAN single point in our DFT code (136 atoms): 997 s on 16 vCPUs (Intel Xeon)."]}